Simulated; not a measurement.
{"formula": "Sr3PbCl8", "space_group": "I4/mmm", "property": "Bader charges", "method": {"name": "r²SCAN+rVV10, with Bader's analysis of the density", "program": "our DFT code", "known_error": "In our tests on over 100 crystals, our DFT code's and VASP's mean charges of an element differed by 0.01 e in the median, and by about 0.3 e at most, in perchlorates, where our DFT code's match a calculation with all the electrons."}, "notes": ["A Bader charge is not an oxidation state: in a salt it's usually smaller, and in an alloy it also counts how the atoms share the space.", "Our own script averages the atoms' charges, and gives any maximum of the density on a bond between two like atoms of a non-metal or metalloid to those atoms.", "The values leave out spin–orbit coupling.", "The remaining notes are on the crystal's structure and ground state.", "Without spin–orbit coupling, the gap in r²SCAN+rVV10 of a halide of Tl or Pb is typically about 10% too narrow.", "With spin–orbit coupling a gap in r²SCAN+rVV10 is usually too narrow, so it needn't be nearer the real one than the gap without."], "structure": {"cell": {"a": 6.952, "c": 13.903}, "sites": [["Sr", "2a", 0, 0, 0], ["Sr", "4d", 0, 0.5, 0.25], ["Pb", "2b", 0, 0, 0.5], ["Cl", "16m", 0.2498, 0.2498, 0.1251]], "relaxed_in": "r²SCAN+rVV10", "starting_structure": "a calculated one, made by putting other elements into a structure from the Materials Project or the Crystallography Open Database and relaxing it with the learned potential PET-OMat"}, "values": {"mean_charges_e": {"Sr": 1.65, "Pb": 1.39, "Cl": -0.79}, "mean_basin_volumes_Å3": {"Sr": 18.6, "Pb": 23.3, "Cl": 31.1}}, "ground_state": {"method": "r²SCAN+rVV10", "program": "our DFT code", "energy_above_hull_meV_per_atom": 14, "magnetic_order": "none"}, "notes_on_the_results": {"notes": ["The basins leave out 2% of the cell, where the density is under 0.001 electrons per bohr³."]}, "run_times": {"this_property": ["Our DFT code, r²SCAN+rVV10 single point with Bader charges (12 atoms, 147 k-points): 31 s on 4 vCPUs (Intel Xeon)."]}}